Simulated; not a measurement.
{"formula": "BiCrO3", "space_group": "R3c", "property": "band gap", "method": {"name": "HSE06, without phonons or spin–orbit coupling, but for the values that name the coupling", "program": "our DFT code", "known_error": "In our tests on 44 magnetic insulators of 3d metals, HSE06 missed the measured gap, mostly an edge of absorption, by 0.7 eV on average, and was usually too wide."}, "notes": ["Excitations within a partly filled d shell can absorb light far below this gap.", "That is with the moments along c, and is only an estimate, since a magnet's band edges may be other states in the two methods.", "Coordinates of k are in the reciprocal axes of the conventional cell.", "The remaining notes are on the crystal's structure and ground state.", "r²SCAN+U can choose the wrong magnetic order, or give one to a crystal that really has none."], "structure": {"cell": {"a": 5.522, "c": 13.591}, "sites": [["Bi", "6a", 0, 0, 0], ["Cr", "6a", 0, 0, 0.222], ["O", "18b", 0.1093, 0.3501, 0.295]], "relaxed_in": "r²SCAN+U (U = 1 eV on Cr)", "starting_structure": "a calculated one from the Alexandria database"}, "values": {"band_gap_eV": 3.45, "gap_type": "indirect", "valence_top_at": "zone-boundary point k = (0, 0, 1.5)", "conduction_bottom_at": "zone-boundary point k = (0, 0.5, 1)", "least_direct_gap_eV": 3.77, "least_direct_gap_at": "zone-boundary point k = (0, 0.5, 1)", "band_gap_with_spin_orbit_eV": 3.08, "sizes_of_the_largest_moments_within_atomic_spheres_μB": {"Cr": 2.43}}, "measured": ["Measured on BiCrO3 (monoclinic distorted perovskite, C2/c): band gap 1.4 eV (powder, soft X-ray emission and absorption).", "Measured on BiCrO3 (C2/c): band gap 2.7 eV (approximate value).", "Measured on BiCrO3 (monoclinic distorted perovskite, C2/c): ordered moment 2.55 μB (powder, for Cr, neutron diffraction).", "Measured on CrBiO3 (C2/c): ordered moment 2.55 μB (for Cr, by neutron diffraction)."], "ground_state": {"method": "r²SCAN+U", "program": "our DFT code", "energy_above_hull_meV_per_atom": 18, "band_gap_eV": 2.62, "band_gap_with_spin_orbit_eV": 2.25, "magnetic_order": "antiferromagnetic"}, "repeats": [{"of": "a hybrid functional", "report": ["VASP repeated HSE06 on the ground state's structure, at the same band edges, and found a gap of 3.46 eV. It ran on a coarse k-mesh. Its gap is corrected by the change in our DFT code's from that mesh to a finer one, which is under 0.01 eV and is included in that figure.", "Moments in HSE06: Cr 2.43 (2.40 before) μB, with a net moment of 0.00 μB per formula unit."], "run_times": {"this_calculation": ["Our DFT code, HSE06 single point with band energies (10 atoms, 3×3×3 k-mesh, bands at 2 k-points, spin-polarised): 22 s on 16 vCPUs (AMD EPYC)."]}}], "notes_on_the_results": {"notes": ["The gap with spin–orbit coupling is HSE06's, less the 0.37 eV that the coupling takes from the gap in r²SCAN+U on this structure."]}, "run_times": {"this_property": ["Our DFT code, HSE06 single point with band energies (10 atoms, 4×4×4 k-mesh, bands at 2 k-points, spin-polarised): 33 s on 16 vCPUs (AMD EPYC)."]}}